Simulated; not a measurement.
{"formula": "Cs2Ag2ZrTe4", "space_group": "C222", "property": "lattice thermal conductivity", "of": {"temperature_K": 300}, "method": {"name": "the phonons' Boltzmann equation with three-phonon, four-phonon and isotope scattering, and wave-like tunnelling between branches, on forces from r²SCAN+rVV10", "program": "The DFT code, phono3py 4.13 and FourPhonon 1.3, with our own scripts for the force constants", "known_error": "In our test of r²SCAN near 300 K on 44 crystals that are bonded in three dimensions, it lay typically 13% above single crystals' measured values and 50% above polycrystals', and one in ten was off by a factor of 2."}, "notes": ["The conductivity is a mean over directions, for the perfect lattice as it is at 0 K, whether or not that survives to this temperature.", "The force constants were fitted to the forces in 158 randomly displaced supercells, with Born charges found by perturbation theory with r²SCAN.", "The strongest bonds set the cubic forces' share, which says little of a loosely held atom.", "The carriers' medians are weighted by the heat that each mode carries, and that of the free path needn't be the product of the other two. These medians follow whichever modes still carry the heat, so more scattering can raise them.", "Branches are counted from the lowest at each wavevector.", "The phonons' mesh has 1,210 wavevectors, and a listed mode's share of the heat is that of all its equivalent wavevectors together. The modes nearest Γ also stand for the longer waves that the mesh misses, so their shares, and those of the lowest frequencies, depend on the mesh.", "Tunnelling between branches is in the conductivity, and is left out of the shares of the heat and of the medians.", "An element's sites are numbered in the order in which the structure lists them.", "Wavevectors q are in the reciprocal axes of the conventional cell.", "The values leave out spin–orbit coupling.", "The remaining notes are on the crystal's structure and ground state.", "r²SCAN+rVV10 puts Cu's and Ag's filled d levels too high, so such a compound's gap is typically 0.6 to 1.1 eV too narrow, and can close."], "structure": {"cell": {"a": 6.547, "b": 15.207, "c": 6.543}, "sites": [["Cs", "4k", 0.25, 0.25, 0.2601], ["Ag", "2a", 0, 0, 0], ["Ag", "2c", 0.5, 0, 0.5], ["Zr", "2b", 0, 0.5, 0], ["Te", "8l", 0.2429, 0.3943, 0.7582]], "relaxed_in": "r²SCAN+rVV10", "starting_structure": "a measured one from the Crystallography Open Database"}, "values": {"conductivity_W_per_m_K": 0.68, "conductivity_by_axis_W_per_m_K": {"a": 0.74, "b": 0.56, "c": 0.73}, "isotopically_pure_conductivity_W_per_m_K": 0.68, "conductivity_in_100_nm_grains_W_per_m_K": 0.52, "conductivity_by_axis_within_one_100_nm_grain_W_per_m_K": {"a": 0.59, "b": 0.42, "c": 0.56}, "frequency_below_which_heat_is_carried_in_100_nm_grains_cm-1": {"50%": 27, "90%": 60}, "percent_of_heat_by_the_lowest_three_branches_in_100_nm_grains": 77, "lattice_thermal_diffusivity_mm2_per_s": 0.6, "isochoric_heat_capacity_MJ_per_m3_K": 1.12, "heat_carriers": {"median_free_path_nm": 20, "median_speed_km_per_s": 1.3, "median_lifetime_ps": 14, "percent_of_heat_capacity_that_carries_half_the_heat": 1.0}, "frequency_below_which_heat_is_carried_cm-1": {"50%": 24, "90%": 51}, "percent_of_heat_by_frequency_cm-1": {"0 to 10": 10, "10 to 20": 28, "20 to 30": 33, "30 to 40": 13, "40 to 50": 5, "50 to 60": 3, "60 to 70": 3, "over 70": 4}, "percent_of_heat_by_branch": {"1": 33, "2": 20, "3": 29, "4": 2, "5": 2, "6": 2, "7 to 27": 12}, "modes_that_carry_the_most_heat": [{"branch": 3, "at": "q = (0, 1/5, 0)", "equivalent_wavevectors": 2, "frequency_cm-1": 10, "speed_km_per_s": 2.3, "lifetime_ps": 92, "percent_of_heat": 3.0}, {"branch": 3, "at": "q = (1/11, 0, 1/11)", "equivalent_wavevectors": 4, "frequency_cm-1": 17, "speed_km_per_s": 2.5, "lifetime_ps": 38, "percent_of_heat": 2.7}, {"branch": 3, "at": "q = (0, 0, 1/11)", "equivalent_wavevectors": 2, "frequency_cm-1": 13, "speed_km_per_s": 2.8, "lifetime_ps": 47, "percent_of_heat": 2.4}, {"branch": 1, "at": "q = (0, 0, 1/11)", "equivalent_wavevectors": 2, "frequency_cm-1": 6, "speed_km_per_s": 1.4, "lifetime_ps": 190, "percent_of_heat": 2.2}, {"branch": 3, "at": "q = (1/11, 1/5, 1/11)", "equivalent_wavevectors": 8, "frequency_cm-1": 21, "speed_km_per_s": 2.5, "lifetime_ps": 16, "percent_of_heat": 1.9}, {"branch": 1, "at": "q = (0, 1/5, 1/11)", "equivalent_wavevectors": 4, "frequency_cm-1": 9, "speed_km_per_s": 1.3, "lifetime_ps": 90, "percent_of_heat": 1.7}, {"branch": 1, "at": "q = (1/11, 0, 0)", "equivalent_wavevectors": 2, "frequency_cm-1": 7, "speed_km_per_s": 1.4, "lifetime_ps": 130, "percent_of_heat": 1.7}, {"branch": 3, "at": "q = (1/11, 0, 0)", "equivalent_wavevectors": 2, "frequency_cm-1": 13, "speed_km_per_s": 2.8, "lifetime_ps": 32, "percent_of_heat": 1.6}], "heat_capacity_weighted_anharmonic_linewidth_percent_of_frequency": 2.9, "that_linewidth_without_four_phonon_scattering_percent": 1.7, "cubic_forces_at_classical_thermal_displacements_percent_of_harmonic": 22, "four_phonon_percent_of_heat_carrying_phonons_scattering": 14, "tunnelling_percent_of_conductivity": 9}, "ground_state": {"method": "r²SCAN+rVV10", "program": "dft", "energy_above_hull_meV_per_atom": 0, "magnetic_order": "none"}, "notes_on_the_results": {"notes": ["The conductivity would be 17% higher without four-phonon scattering, and unchanged in the relaxation-time approximation.", "Our own correction for the longest sound waves, which phono3py's mesh samples poorly, gives 10% of the conductivity.", "The grains' walls are taken to scatter every phonon. The conductivity in grains includes 0.06 W/(m K) of tunnelling, which was calculated again with the walls' scattering added to the modes' widths. The values by axis within one grain include tunnelling.", "Tunnelling isn't calculated again for the mean values without four-phonon scattering and with one isotope of each element, but is held at 0.06 W/(m K).", "By the fitted force constants, the lowest optical mode at Γ is 39 cm⁻¹, with 46% of its kinetic energy on Ag (26% on Ag1 and 19% on Ag2), 32% on Te and 23% on Cs; and the lowest mode of the waves that double the cell, at q = (0, 0, 1/2), is 23 cm⁻¹, moving the atoms mostly along a, with 55% of its kinetic energy on Te and 28% on Cs. Under 40 cm⁻¹ the fit can be off by tens of cm⁻¹, and can hide a weak instability. A mode can be low because its atoms are heavy, so these shares needn't show which atom is held most loosely.", "A separate calculation of its harmonic spectrum, by frozen waves, found no imaginary mode at its own wavevectors."]}, "run_times": {"this_property": ["Drawing of randomly displaced supercells: 2 s on 4 vCPUs (Intel Xeon).", "r²SCAN+rVV10 single point, 150 runs: from 8 s (36 atoms, 4 k-points) to 37 s (45 atoms, 12 k-points) on 16 vCPUs, summing to 40 min.", "r²SCAN+rVV10 single point, 12 runs (27 atoms, 6 k-points): 21 to 28 s each on 4 vCPUs (AMD EPYC), summing to 4.8 min.", "r²SCAN DFPT permittivity and Born charges with their ground state (9 atoms, 48 k-points, further k-points of its own for the field's response): 34 s on 16 vCPUs (AMD EPYC).", "phono3py and FourPhonon, phonon Boltzmann transport with three-phonon scattering and randomly sampled four-phonon processes, after a fit of force constants to given forces (9 atoms, 1,210 three-phonon q-points): 3.6 min on 16 vCPUs (AMD EPYC).", "Together these used 12 vCPU-hours."]}}